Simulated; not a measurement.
{"formula": "Ag2CuVTe4", "space_group": "P-42m", "property": "quasiparticle band gap", "method": {"name": "G₀W₀ from r²SCAN, without phonons or spin–orbit coupling, but for the values that name the coupling", "program": "dft", "known_error": ""}, "notes": ["For the gap with spin–orbit coupling, each band edge is moved as the coupling moves it in r²SCAN.", "The DFT code gives the quasiparticle levels, and our own scripts extrapolate them in plane waves and k-points and interpolate them onto a denser mesh of k-points."], "values": {"band_gap_eV": 1.09, "gap_type": "indirect", "valence_top_at": "A", "conduction_bottom_at": "X", "least_direct_gap_eV": 1.3, "least_direct_gap_at": "M", "numerical_error_eV": 0.08, "quasiparticle_weight_at_valence_top": 0.74, "quasiparticle_weight_at_conduction_bottom": 0.65, "gap_between_the_same_states_in_r²SCAN_eV": 0.62, "gap_between_the_same_states_with_bare_exchange_eV": 8.5, "band_gap_with_spin_orbit_eV": 1.04, "least_direct_gap_with_spin_orbit_eV": 1.3}, "structure": {"cell": {"a": 6.275, "c": 5.911}, "sites": [["Ag", "2e", 0.5, 0, 0], ["Cu", "1b", 0.5, 0.5, 0.5], ["V", "1d", 0.5, 0.5, 0], ["Te", "4n", 0.2643, 0.2643, 0.2625]], "relaxed_in": "r²SCAN+rVV10", "starting_structure": "a calculated one, made by putting other elements into a structure from the Materials Project or the Crystallography Open Database and relaxing it with the learned potential PET-OMat"}, "ground_state": {"method": "r²SCAN+rVV10", "program": "dft", "energy_above_hull_meV_per_atom": 63, "band_gap_eV": 0.61, "band_gap_with_spin_orbit_eV": 0.56, "magnetic_order": "none"}, "notes_on_the_results": {"notes": ["G₀W₀ starts from r²SCAN without rVV10, whose gap on this structure is 0.62 eV.", "On 54 k-points, with the screening and the empty bands cut off at 100 eV, G₀W₀'s gap is an unconverged 1.35 eV. Extrapolating the mesh, from 32 and 54 points, changes that by −0.04 eV. Extrapolating the basis, by runs with harder PAW files and cutoffs of up to 260 eV on a coarser mesh, and by a remainder that is fitted to higher cutoffs in small cells, changes it by −0.21 eV. The numerical error is about ±0.08 eV, mostly from the basis.", "The remaining notes are on the crystal's structure and ground state.", "The crystal's relaxation began in space group Cmm2 with 8 atoms in the primitive cell, and ended within 0.03 Å of the higher symmetry of space group P-42m."]}, "run_times": {"this_property": ["G₀W₀@r²SCAN quasiparticle energies with their ground state, 3 runs (8 atoms): from 21 s (32 k-points, 596 bands, 100 eV screening cutoff) to 46 s (54 k-points, 596 bands, 100 eV screening cutoff) on 16 vCPUs (AMD EPYC), summing to 90 s.", "G₀W₀@r²SCAN quasiparticle energies with their ground state, 3 runs (8 atoms, 2 k-points): from 19 s (596 bands, 100 eV screening cutoff) to 34 s (1,187 bands, 165 eV screening cutoff) on 4 vCPUs (Intel Xeon), summing to 80 s.", "r²SCAN+rVV10 single point with band energies, 2 runs (8 atoms, 96 k-points): 17 s (bands at 2 k-points) and 31 s (bands at 20 k-points) on 4 vCPUs (Intel Xeon).", "r²SCAN single point, 2 runs (8 atoms): 11 s (36 k-points) and 19 s (180 k-points) on 4 vCPUs (AMD EPYC).", "r²SCAN single point with band energies (8 atoms, 96 k-points, bands at 110 k-points): 19 s on 16 vCPUs (AMD EPYC).", "r²SCAN single point with band energies, 2 runs (8 atoms, 96 k-points): 13 s (bands at 12 k-points) and 27 s (bands at 44 k-points) on 4 vCPUs (AMD EPYC).", "r²SCAN+SOC single point with band energies (8 atoms, 72 k-points, with a search for the band edges over many further k-points): 20 s on 16 vCPUs (AMD EPYC).", "r²SCAN single point with band energies (8 atoms, 96 k-points, bands at 2 k-points): 14 s on 4 vCPUs (Intel Xeon).", "Together these used 49 vCPU-minutes."]}}